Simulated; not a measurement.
{"property": "cleavage", "host": "Sc", "host_structure": "hcp", "plane": "(0 1 -1 2)", "series": ["The cleavage of hcp Sc", "The cleavage of hcp crystals on (0 1 -1 2)"], "definition": "The work of separation is the energy to part the crystal at a cut, per unit area, and so is the sum of the two new faces' energies. The rigid one moves the two sides apart with no atom relaxed, and the traction is its slope with the opening. The cut is the one with the lowest relaxed work that was found in the plane's own cell, and the lowest work also counts any wider cell that was searched. Griffith's toughness is the stress intensity at which a sharp mode-I crack on this plane releases the lowest work, by anisotropic elasticity in plane strain. It is given as a range over the directions of the crack's front. It leaves out lattice trapping and plastic flow, so a ductile metal's real toughness is far higher. The z axis is the plane's normal, so a slab's upper face is (0 1 -1 2).", "method": "r²SCAN in VASP 6.6.1 (a patched build), on 16 atoms that are 15.4 Å thick, in a cell of 3.33 × 7.76 Å, with about 12.5 Å of vacuum once they're apart. The learned potential PET-MAD ranked 4 cuts of the plane's own cell, and searched the lowest for other forms, in 68 relaxations from shakes and bursts of heat. It searched 3 doubled cells and the 2×2 one likewise, for reconstructions and stepped cuts, in 499 more. r²SCAN then relaxed the starts that are listed, and every value and structure here is DFT's. No atom was added or removed, and a reconstruction of a longer period would be missed. Proposed forms in which a layer peels off, or a whole dense plane of a clean face slides onto other sites, were left out, since in a metastable crystal they begin another phase. The slab's middle, with 4 of its atoms, was held as in the crystal. The rest was relaxed on 48 k-points, and the energy is on 128 k-points, with Methfessel–Paxton smearing of 0.16 eV and, where its faces differ, a dipole correction. A relaxation had that only if the slab has a gap and its two vacuum levels differ by over 1 eV. The closed cell has the same points in the plane, and its cut was opened by lengthening its third vector, with fewer points along that as it opens, which can move the curve's tail by up to 3% of the work. All values are from plane waves to 600 eV and the PAW dataset Sc_sv_GW. Stresses were corrected for the basis's Pulay stress. The clean cells were run without spin. PBEsol, RPBE and r²SCAN+rVV10 repeated the key energies, and the traction at r²SCAN's peak, as single points on its structures, strained to their own lattices, but for r²SCAN+rVV10, which is on r²SCAN's. The other functionals had the starting moments of r²SCAN's magnetic states, and tried no others. Bader's charges aren't given, since this crystal's density seems to have maxima between its atoms, each of which critic2 gives to one neighbour by chance. Neighbours are listed out to 3.94 Å, or to 1.22 times the nearest one's distance if that is more, and gaps are those on the k-mesh. There is no spin–orbit coupling, zero-point motion or temperature.", "known_errors": "The main method missed its check against published measurements, most of them taken from abstracts or at second hand: Griffith's toughness was off by 64% (1.3 MPa√m) at the median of 12 measured planes of metallic crystals, and too low in 9, as plastic flow adds to the real one, and the order was right in 60% of the pairs whose measurements differ by over 30%. The plane of lowest toughness was one that is seen to cleave most readily in 36 of 47 crystals. In a sample of planes, a finer k-mesh or a thicker slab moved the work by under 1%, but by 3% where a face reconstructs deeply. Single points in a second code, our DFT code, on the same structures gave most works within 2%, and all within about 4%. With dispersion a slab still attracts its images: twice the vacuum raised such functionals' works by up to 0.013 J/m², which is 3% of a layered crystal's. A harder search of the wider cells was then added wherever a wider form competes, except in metallic elements, but such a plane may have a still lower one. The traction is that of the cut of the lowest rigid work, and on the learned potential another cut's peak is over 10% lower in 4% of planes.", "doubts": ["r²SCAN gives the unstrained Sc moments of up to 0.26 μB, which lower it by 31 meV an atom. It isn't a ferromagnet, so that was taken as the functional's error, and its own atoms were given no moments."], "rigid_work_of_separation_J_per_m2": {"r2SCAN": 2.78, "PBEsol": 2.86, "RPBE": 2.4, "r2SCAN+rVV10": 3.03}, "relaxed_work_of_separation_J_per_m2": {"r2SCAN": 2.63, "PBEsol": 2.73, "RPBE": 2.28, "r2SCAN+rVV10": 2.87}, "agreement_on_the_lowest_work": "The methods span 0.59 J/m², or 22% of their mean size.", "peak_traction_GPa": {"r2SCAN": 11.5, "PBEsol": 11.6, "RPBE": 9.96, "r2SCAN+rVV10": 12.0}, "agreement_on_the_traction": "The methods span 2.04 GPa, or 18% of their mean size.", "opening_at_the_peak_r2SCAN_ang": 1.01, "Griffith_toughness_r2SCAN_MPa_sqrt_m": [0.439, 0.455], "stiffness_along_the_normal_r2SCAN_GPa": 87, "cut": {"bonds_broken_in_the_cell": "6 Sc–Sc of 3.23 Å, 4 Sc–Sc of 3.33 Å", "outermost_atoms": "1 Sc on both faces", "gap_between_its_atomic_planes_ang": 1.29, "bonds_broken_per_nm2": 38.7, "rigid_work_per_broken_bond_r2SCAN_eV": 0.45}, "perfect_crystal_r2SCAN": {"space_group": "P6_3/mmc (194)", "conventional_cell_to_which_the_indices_refer": {"a_ang": 3.33, "c_ang": 5.185, "gamma": 120.0}, "atoms": [{"element": "Sc", "neighbours_ang": "6 Sc at 3.228, 6 Sc at 3.330"}]}, "rigid_opening_r2SCAN": {"columns": ["opening_ang", "energy_J_per_m2", "traction_GPa"], "rows": ["0 | 0.0 | 0.01", "0.15 | 0.035 | 4.41", "0.3 | 0.125 | 7.41", "0.45 | 0.25 | 9.26", "0.6 | 0.398 | 10.4", "0.8 | 0.614 | 11.2", "1.01 | 0.855 | 11.5", "1.05 | 0.901 | 11.5", "1.4 | 1.294 | 10.8", "1.9 | 1.776 | 8.4", "2.6 | 2.247 | 5.16", "3.6 | 2.594 | 2.09", "apart | 2.779 | –"]}, "starts_on_the_coarser_mesh_r2SCAN": [{"start": "the rigid cut", "work_J_per_m2": 2.63, "ended": "as the one given"}, {"start": "the rigid cut", "cut": {"bonds_broken_in_the_cell": "6 Sc–Sc of 3.23 Å, 4 Sc–Sc of 3.33 Å", "outermost_atoms": "1 Sc on both faces", "gap_between_its_atomic_planes_ang": 0.64}, "work_J_per_m2": 2.91}, {"start": "a shake of the best", "work_J_per_m2": 2.63}], "relaxed_slab_r2SCAN": {"work_function_eV": 3.0, "outermost_atoms_of_either_face": [{"element": "Sc", "depth_ang": 0.0, "moved_outwards_ang": -0.19, "moved_sideways_ang": 0.21, "neighbours_ang": "2 Sc at 3.103, 2 Sc at 3.191, 2 Sc at 3.330, 1 Sc at 3.436"}, {"element": "Sc", "depth_ang": 0.5, "moved_outwards_ang": -0.05, "moved_sideways_ang": 0.03, "neighbours_ang": "1 Sc at 3.140, 2 Sc at 3.246, 2 Sc at 3.278, 2 Sc at 3.330, 1 Sc at 3.436"}, {"element": "Sc", "depth_ang": 1.9, "moved_outwards_ang": -0.16, "moved_sideways_ang": 0.01, "neighbours_ang": "2 Sc at 3.149, 2 Sc at 3.191, 1 Sc at 3.206, 2 Sc at 3.226, 2 Sc at 3.246, 2 Sc at 3.330"}, {"element": "Sc", "depth_ang": 2.31, "moved_outwards_ang": 0.07, "moved_sideways_ang": 0.01, "neighbours_ang": "2 Sc at 3.103, 1 Sc at 3.206, 2 Sc at 3.220, 2 Sc at 3.278, 1 Sc at 3.298, 2 Sc at 3.330, 2 Sc at 3.385"}], "structure": {"cell_ang": [[3.33, 0.0, 0.0], [0.0, 7.756, 0.0], [0.0, 0.0, 26.6]], "atoms_ang": ["Sc -3.330 3.822 6.440", "Sc 0.000 -0.535 6.940", "Sc -1.665 1.874 8.341", "Sc 1.665 -2.702 8.749", "Sc 0.000 -0.282 10.069", "Sc 3.330 -4.824 10.795", "Sc 1.665 -2.404 12.034", "Sc 4.995 -6.997 12.677", "Sc 3.330 -4.549 13.962", "Sc 6.660 -9.142 14.605", "Sc 4.995 -6.723 15.844", "Sc 8.326 -11.265 16.570", "Sc 6.660 -8.845 17.890", "Sc 9.991 -13.421 18.298", "Sc 8.326 -11.012 19.700", "Sc 11.656 -15.369 20.200"]}}, "run_times": ["r²SCAN relaxation of the crystal, in VASP (2 atoms): 484 s on 16 vCPUs (AMD EPYC).", "a search of cuts and their faces on the learned potential PET-MAD (16 atoms): 123 s on 16 vCPUs (AMD EPYC).", "r²SCAN relaxation of a slab, in VASP, 2 runs (16 atoms): 1,576 to 1,887 s each on 16 vCPUs (AMD EPYC, Intel Xeon).", "r²SCAN relaxation of a slab, from a shake, in VASP (16 atoms): 2,232 s on 16 vCPUs (Intel Xeon).", "r²SCAN single point of a slab, in VASP, 4 runs (16 atoms): 626 to 1,955 s each on 16 vCPUs (AMD EPYC, Intel Xeon).", "r²SCAN single point of the closed cell, in VASP (16 atoms): 1,958 s on 16 vCPUs (Intel Xeon).", "r²SCAN single point of a partly opened cut, in VASP, 11 runs (16 atoms): 1,598 to 3,434 s each on 16 vCPUs (AMD EPYC, Intel Xeon).", "PBEsol relaxation of the crystal, in VASP (2 atoms): 103 s on 16 vCPUs (AMD EPYC).", "PBEsol single point of the closed cell, in VASP (16 atoms): 1,336 s on 16 vCPUs (Intel Xeon).", "PBEsol single point of a slab, in VASP, 2 runs (16 atoms): 948 to 1,215 s each on 16 vCPUs (AMD EPYC).", "PBEsol single point of a partly opened cut, in VASP (16 atoms): 1,793 s on 16 vCPUs (AMD EPYC).", "RPBE relaxation of the crystal, in VASP (2 atoms): 97 s on 16 vCPUs (AMD EPYC).", "RPBE single point of the closed cell, in VASP (16 atoms): 1,494 s on 16 vCPUs (Intel Xeon).", "RPBE single point of a slab, in VASP, 2 runs (16 atoms): 1,195 to 1,323 s each on 16 vCPUs (AMD EPYC).", "RPBE single point of a partly opened cut, in VASP (16 atoms): 1,946 s on 16 vCPUs (AMD EPYC).", "r²SCAN+rVV10 single point of the closed cell, in VASP (16 atoms): 2,672 s on 16 vCPUs (AMD EPYC).", "r²SCAN+rVV10 single point of a slab, in VASP, 2 runs (16 atoms): 2,453 to 2,685 s each on 16 vCPUs (AMD EPYC).", "r²SCAN+rVV10 single point of a partly opened cut, in VASP (16 atoms): 2,929 s on 16 vCPUs (Intel Xeon).", "a search of faces in a wider cell on the learned potential PET-MAD, 4 runs (32 to 64 atoms): 163 to 516 s each on 16 vCPUs (AMD EPYC).", "r²SCAN phonons and stiffness of the unstrained crystal, in VASP (36 atoms): 9,029 s on 32 vCPUs (Intel Xeon)."]}